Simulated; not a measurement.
{"formula": "Tl3Ca2TaS6", "space_group": "C2/m", "property": "refractive index and optical absorption", "method": {"name": "r²SCAN+rVV10 by independent particles, moved to HSE06's gap, without excitons, local fields, phonons or spin–orbit coupling", "program": "dft", "known_error": "In our tests on 54 crystals with direct gaps over 1.2 eV, it missed the refractive index measured below the gap by 3% on average, while Abbe numbers were about a quarter too high, and absorption near the edge was often only half the measured."}, "notes": ["If p, d or f levels of Tl form a band edge, spin–orbit coupling mixes them, which can brighten a weak or forbidden transition, though not one that parity forbids, and can shrink the spread between polarisations.", "The onsets share the error of HSE06's gap. In our tests on 150 semiconductors to which it gave 1 to 4 eV, HSE06 missed the measured gap by 0.3 eV on average, and was up to about 1 eV too narrow in ionic ones.", "Coordinates of k are in the reciprocal axes of the conventional cell.", "The remaining notes are on the crystal's structure and ground state.", "Without spin–orbit coupling, a narrow gap in r²SCAN+rVV10 of a compound of Sb, Te, Hg or Tl can be too wide as well as too narrow."], "caution": "Some of these results are doubtful; see the notes after them.", "values": {"refractive_index_at_long_wavelengths": 2.92, "electronic_permittivity": 8.5, "refractive_index_at_589_nm": 3.68, "refractive_index_at_589_nm_by_polarisation": {"along b": 3.19, "at 7° from a": 3.35, "nearly perpendicular to the ab plane": 4.39}, "birefringence_at_long_wavelengths": 0.447, "birefringence_at_589_nm": 1.194, "abbe_number": null, "onset_of_direct_absorption_at_1_per_μm_eV": 1.61, "onset_above_band_gap_eV": 0.43, "onset_of_direct_absorption_at_10_per_μm_eV": 2.21, "direct_absorption_at_589_nm_per_μm": 7.0, "efficiency_of_an_ideal_solar_cell_0.5_μm_thick_by_direct_absorption_percent": 20.1}, "structure": {"cell": {"a": 6.835, "b": 11.752, "c": 7.598, "beta": 106.87}, "sites": [["Tl", "2a", 0, 0, 0], ["Tl", "4g", 0, 0.3284, 0], ["Ca", "4h", 0, 0.1658, 0.5], ["Ta", "2d", 0, 0.5, 0.5], ["S", "4i", 0.272, 0, 0.7055], ["S", "8j", 0.2128, 0.3522, 0.6943]], "relaxed_in": "r²SCAN+rVV10", "starting_structure": "a calculated one from the Alexandria database"}, "ground_state": {"method": "r²SCAN+rVV10", "program": "dft", "energy_above_hull_meV_per_atom": 29, "magnetic_order": "none"}, "notes_on_the_results": {"notes": ["Every transition is moved up by 0.42 eV, which makes the least direct gap 1.52 eV, as in HSE06. The band gap in HSE06 is 1.18 eV, and without phonons nothing is absorbed between the two.", "The transition across r²SCAN+rVV10's least direct gap, at the zone-boundary point k = (0, 0, 0.5), is weak: its Kane energy 2|p|²/m is 0.15 eV, as a mean over polarisations. The first transition at that point whose mean Kane energy is 1 eV or more lies 1.23 eV higher.", "Some polarisation reaches 1 per μm at 1.57 eV, and at 2.00 eV all of them do, a spread of 0.42 eV. The first polarisation lies at 33° from c and the last along b, 90° apart.", "Up to 9 eV, the mean ε₂, smoothed by 0.1 eV, has peaks of 8.0 at 2.6 eV, 8.1 at 3.2 eV and 11 at 5.8 eV.", "Light of 589 nm lies above the direct gap, so the index there is the real part of a complex one, which we haven't tested and which can change fast with the wavelength. The mean index rises by 0.0579 from 656 to 486 nm, for an Abbe number of 46.3, which doesn't count, since the crystal absorbs at or near those wavelengths.", "Sunlight (AM1.5G) offers 40.8 mA/cm² above the band gap of 1.18 eV, of which a film 500 nm thick on a mirror, with no reflection at its front, absorbs 24.9 by direct transitions. With only the radiative loss of a perfect absorber with that gap, a film's efficiency would be 20.1%. With so indirect a gap a real film also absorbs with a phonon's help, as silicon does, and could be far more efficient.", "Spin–orbit coupling, which is left out, narrows the least direct gap by 0.17 eV, and may move the onsets by as much. The absorption at 589 nm could then be much stronger."]}, "run_times": {"this_property": ["HSE06 single point with band energies (12 atoms, 63 k-points, bands at 5 k-points): 28 s on 16 vCPUs (Intel Xeon).", "r²SCAN+rVV10 single point with independent-particle optics (12 atoms, 63 k-points, 123 bands, k·p interpolation between the k-points): 80 s on 4 vCPUs (Intel Xeon).", "r²SCAN+rVV10 single point with independent-particle optics (12 atoms, 63 k-points, 1 k-point for the optics, 34 empty bands): 20 s on 4 vCPUs (AMD EPYC).", "Together these used 14 vCPU-minutes."]}}